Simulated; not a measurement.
{"series": "added S, on bare NbN(100)", "what_changes": "the coverage", "about": "These values are gathered from the members' own records, and the series may have further members that aren't given here. A pair of members is compared in the methods that have both. The methods disagree on it if two put it in opposite orders, each by more than any stated margin, and it's otherwise too close to tell if one is within that margin. Signs are counted likewise. A percentage is null where the mean size is within the margin. Agreement between methods doesn't show that they're right.", "quantities": [{"quantity": "the mean energy of 1/2 S₂(g) → S(surface), in eV", "methods_and_checks": ["r²SCAN+rVV10, on the lowest structures that a search on learned potentials and DFT's relaxations found. A mean or a change counts from the starting surface. RPBE and rev-vdW-DF2 are single points on the r²SCAN+rVV10 structures and lattice, and of those only rev-vdW-DF2 has dispersion. The cell keeps the untreated lattice, so a modified layer can be strained. Energies have no zero-point, thermal or spin–orbit terms, and none is a barrier. These values haven't been checked against measurements."], "members": [{"member": "1.3 per nm², or 1/8 for each (1×1) cell of the unreconstructed face", "note": "Back bonds broken in the cell: 1. Added atoms that lie beneath a neighbour: 0.", "r²SCAN+rVV10": -1.95, "RPBE": -1.49, "rev-vdW-DF2": -1.72}, {"member": "2.6 per nm², or 1/4 for each (1×1) cell of the unreconstructed face", "note": "Back bonds broken in the cell: 2. Added atoms that lie beneath a neighbour: 0.", "r²SCAN+rVV10": -1.97, "RPBE": -1.47, "rev-vdW-DF2": -1.76}, {"member": "5.2 per nm², or 1/2 for each (1×1) cell of the unreconstructed face", "note": "Back bonds broken in the cell: 5. Added atoms that lie beneath a neighbour: 0. Atoms other than H, N, O, S and halogens that lie over 1.2 Å from the starting places that they best match: 1 Nb (up to 5.5 Å; 1 lifted by over 1.5 Å, and at most 2.3). New bonds among the surface's own atoms: 1 Nb–N. Its own record lists a doubt.", "r²SCAN+rVV10": -2.13, "RPBE": -1.62, "rev-vdW-DF2": -1.92}, {"member": "7.7 per nm², or 3/4 for each (1×1) cell of the unreconstructed face", "note": "Back bonds broken in the cell: 14. Added atoms that lie beneath a neighbour: 0. Atoms other than H, N, O, S and halogens that lie over 1.2 Å from the starting places that they best match: 4 Nb (up to 2.0 Å). New bonds among the surface's own atoms: 4 Nb–N. Its own record lists a doubt.", "r²SCAN+rVV10": -2.13, "RPBE": -1.5, "rev-vdW-DF2": -1.89}, {"member": "10.3 per nm², or 1 for each (1×1) cell of the unreconstructed face", "note": "Back bonds broken in the cell: 12. Added atoms that lie beneath a neighbour: 0. Atoms other than H, N, O, S and halogens that lie over 1.2 Å from the starting places that they best match: 4 Nb (up to 1.9 Å). New bonds among the surface's own atoms: 4 Nb–N. Its own record lists a doubt.", "r²SCAN+rVV10": -2.29, "RPBE": -1.57, "rev-vdW-DF2": -2.08}, {"member": "15.5 per nm², or 3/2 for each (1×1) cell of the unreconstructed face", "note": "Back bonds broken in the cell: 24. Added atoms that lie beneath a neighbour: 8. Atoms other than H, N, O, S and halogens that lie over 1.2 Å from the starting places that they best match: 4 Nb (up to 4.8 Å; 4 lifted by over 1.5 Å, and at most 3.7). Its own record lists a doubt.", "r²SCAN+rVV10": -1.63, "RPBE": -1.21, "rev-vdW-DF2": -1.47}], "agreement": {"margin": 0.03, "all methods": {"on_each_member's_sign": {"agree": 6, "disagree": 0}, "on_each_pair's_order": {"agree": 10, "disagree": 1, "too_close_to_tell": 4}}, "RPBE against r²SCAN+rVV10": {"on_each_member's_sign": {"agree": 6, "disagree": 0}, "on_each_pair's_order": {"agree": 10, "disagree": 1, "too_close_to_tell": 4}, "mean_difference": 0.54, "mean_absolute_difference_as_percent_of_the_mean_size": 26.8, "mean_absolute_difference_in_changes_between_members_as_percent_of_their_mean_size": 50.5}, "rev-vdW-DF2 against r²SCAN+rVV10": {"on_each_member's_sign": {"agree": 6, "disagree": 0}, "on_each_pair's_order": {"agree": 13, "disagree": 0, "too_close_to_tell": 2}, "mean_difference": 0.21, "mean_absolute_difference_as_percent_of_the_mean_size": 10.4, "mean_absolute_difference_in_changes_between_members_as_percent_of_their_mean_size": 11.5}}}, {"quantity": "the change of the work function, in eV", "methods_and_checks": ["r²SCAN+rVV10, on the lowest structures that a search on learned potentials and DFT's relaxations found. A mean or a change counts from the starting surface. RPBE and rev-vdW-DF2 are single points on the r²SCAN+rVV10 structures and lattice, and of those only rev-vdW-DF2 has dispersion. The cell keeps the untreated lattice, so a modified layer can be strained. Energies have no zero-point, thermal or spin–orbit terms, and none is a barrier. These values haven't been checked against measurements. A rebuilt layer's shift of levels depends on the structure that its search ended in, which all the methods share. In 76 such layers a second search moved it by a mean 22% (0.24 eV) in r²SCAN+rVV10, and by up to 2 eV, with a change of sign. It moved 78 plain overlayers' shifts by a mean 4%, and seven of those by 0.05 to 0.5 eV."], "members": [{"member": "1.3 per nm², or 1/8 for each (1×1) cell of the unreconstructed face", "r²SCAN+rVV10": 1.0, "RPBE": 1.01, "rev-vdW-DF2": 0.87}, {"member": "2.6 per nm², or 1/4 for each (1×1) cell of the unreconstructed face", "r²SCAN+rVV10": 1.65, "RPBE": 1.64, "rev-vdW-DF2": 1.42}, {"member": "5.2 per nm², or 1/2 for each (1×1) cell of the unreconstructed face", "note": "Its own record lists a doubt.", "r²SCAN+rVV10": 2.06, "RPBE": 2.03, "rev-vdW-DF2": 1.77}, {"member": "7.7 per nm², or 3/4 for each (1×1) cell of the unreconstructed face", "note": "Its own record lists a doubt.", "r²SCAN+rVV10": 2.31, "RPBE": 2.26, "rev-vdW-DF2": 1.99}, {"member": "10.3 per nm², or 1 for each (1×1) cell of the unreconstructed face", "note": "Its own record lists a doubt.", "r²SCAN+rVV10": 2.44, "RPBE": 2.36, "rev-vdW-DF2": 2.1}, {"member": "15.5 per nm², or 3/2 for each (1×1) cell of the unreconstructed face", "note": "Its own record lists a doubt.", "r²SCAN+rVV10": 3.18, "RPBE": 3.1, "rev-vdW-DF2": 2.76}], "agreement": {"margin": 0.03, "all methods": {"on_each_member's_sign": {"agree": 6, "disagree": 0}, "on_each_pair's_order": {"agree": 15, "disagree": 0}}, "RPBE against r²SCAN+rVV10": {"on_each_member's_sign": {"agree": 6, "disagree": 0}, "on_each_pair's_order": {"agree": 15, "disagree": 0}, "mean_difference": -0.04, "mean_absolute_difference_as_percent_of_the_mean_size": 2.1, "mean_absolute_difference_in_changes_between_members_as_percent_of_their_mean_size": 5.0}, "rev-vdW-DF2 against r²SCAN+rVV10": {"on_each_member's_sign": {"agree": 6, "disagree": 0}, "on_each_pair's_order": {"agree": 15, "disagree": 0}, "mean_difference": -0.288, "mean_absolute_difference_as_percent_of_the_mean_size": 13.7, "mean_absolute_difference_in_changes_between_members_as_percent_of_their_mean_size": 13.4}}}, {"quantity": "the energy to take off NbS(g), in eV", "methods_and_checks": ["r²SCAN+rVV10. Each value is one local removal from the lowest structure that a search found, with ligands from within 5 Å. What stays behind was only relaxed, so a value is an upper bound, and can jump by several eV between members with the atom that was within reach and how well its hole heals. All the methods share those structures, so their agreement doesn't make such a jump a trend in etching. None has been checked against a measurement. RPBE and rev-vdW-DF2 are single points on the r²SCAN+rVV10 structures and lattice, and of those only rev-vdW-DF2 has dispersion. The cell keeps the untreated lattice, so a modified layer can be strained. Energies have no zero-point, thermal or spin–orbit terms, and none is a barrier."], "members": [{"member": "1.3 per nm², or 1/8 for each (1×1) cell of the unreconstructed face", "note": "Bonds cut: 4 Nb–N. It had 1 of its 1 ligand already.", "r²SCAN+rVV10": 7.54, "RPBE": 6.21, "rev-vdW-DF2": 7.69}, {"member": "2.6 per nm², or 1/4 for each (1×1) cell of the unreconstructed face", "note": "Bonds cut: 4 Nb–N. It had 1 of its 1 ligand already.", "r²SCAN+rVV10": 7.15, "RPBE": 5.71, "rev-vdW-DF2": 7.33}], "agreement": {"margin": 0.03, "all methods": {"on_each_member's_sign": {"agree": 2, "disagree": 0}, "on_each_pair's_order": {"agree": 1, "disagree": 0}}, "RPBE against r²SCAN+rVV10": {"on_each_member's_sign": {"agree": 2, "disagree": 0}, "on_each_pair's_order": {"agree": 1, "disagree": 0}, "mean_difference": -1.39, "mean_absolute_difference_as_percent_of_the_mean_size": 18.9, "mean_absolute_difference_in_changes_between_members_as_percent_of_their_mean_size": 28.2}, "rev-vdW-DF2 against r²SCAN+rVV10": {"on_each_member's_sign": {"agree": 2, "disagree": 0}, "on_each_pair's_order": {"agree": 1, "disagree": 0}, "mean_difference": 0.165, "mean_absolute_difference_as_percent_of_the_mean_size": 2.2, "mean_absolute_difference_in_changes_between_members_as_percent_of_their_mean_size": 7.7}}}, {"quantity": "the energy to take off Nb(g), in eV", "methods_and_checks": ["r²SCAN+rVV10. Each value is one local removal from the lowest structure that a search found, with ligands from within 5 Å. What stays behind was only relaxed, so a value is an upper bound, and can jump by several eV between members with the atom that was within reach and how well its hole heals. All the methods share those structures, so their agreement doesn't make such a jump a trend in etching. None has been checked against a measurement. RPBE and rev-vdW-DF2 are single points on the r²SCAN+rVV10 structures and lattice, and of those only rev-vdW-DF2 has dispersion. The cell keeps the untreated lattice, so a modified layer can be strained. Energies have no zero-point, thermal or spin–orbit terms, and none is a barrier."], "members": [{"member": "5.2 per nm², or 1/2 for each (1×1) cell of the unreconstructed face", "note": "Bonds cut: 5 Nb–N and 1 Nb–S. Its own record lists a doubt.", "r²SCAN+rVV10": 9.59, "RPBE": 8.61, "rev-vdW-DF2": 10.1}, {"member": "7.7 per nm², or 3/4 for each (1×1) cell of the unreconstructed face", "note": "Bonds cut: 4 Nb–N and 1 Nb–S. Its own record lists a doubt.", "r²SCAN+rVV10": 8.98, "RPBE": 8.01, "rev-vdW-DF2": 9.56}, {"member": "10.3 per nm², or 1 for each (1×1) cell of the unreconstructed face", "note": "Bonds cut: 4 Nb–N and 2 Nb–S. Its own record lists a doubt.", "r²SCAN+rVV10": 11.35, "RPBE": 10.01, "rev-vdW-DF2": 11.77}, {"member": "15.5 per nm², or 3/2 for each (1×1) cell of the unreconstructed face", "note": "Bonds cut: 6 Nb–S. Its own record lists a doubt.", "r²SCAN+rVV10": 11.96, "RPBE": 11.3, "rev-vdW-DF2": 12.29}], "agreement": {"margin": 0.03, "all methods": {"on_each_member's_sign": {"agree": 4, "disagree": 0}, "on_each_pair's_order": {"agree": 6, "disagree": 0}}, "RPBE against r²SCAN+rVV10": {"on_each_member's_sign": {"agree": 4, "disagree": 0}, "on_each_pair's_order": {"agree": 6, "disagree": 0}, "mean_difference": -0.988, "mean_absolute_difference_as_percent_of_the_mean_size": 9.4, "mean_absolute_difference_in_changes_between_members_as_percent_of_their_mean_size": 19.2}, "rev-vdW-DF2 against r²SCAN+rVV10": {"on_each_member's_sign": {"agree": 4, "disagree": 0}, "on_each_pair's_order": {"agree": 6, "disagree": 0}, "mean_difference": 0.46, "mean_absolute_difference_as_percent_of_the_mean_size": 4.4, "mean_absolute_difference_in_changes_between_members_as_percent_of_their_mean_size": 7.9}}}]}